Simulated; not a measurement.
{"formula": "GeTa(PO4)3", "space_group": "R3c", "property": "elastic stiffness", "method": {"name": "r²SCAN, from the stresses under small strains with the atoms relaxed, at 0 K", "program": "dft", "known_error": "In our tests of r²SCAN on semiconductors and insulators without moments, the bulk modulus was typically 6% from the measured one (167 crystals), and the shear modulus 4%, mostly too high (57)."}, "notes": ["The values leave out spin–orbit coupling.", "The remaining notes are on the crystal's structure and ground state.", "In a wide-gap oxide of Ti, V, Nb, Ta, Mo or W, the gap in r²SCAN is typically 0 to 15% below the measured edge of absorption, by our tests.", "With spin–orbit coupling a gap in r²SCAN is usually too narrow, so it needn't be nearer the real one than the gap without."], "caution": "Some of these results are doubtful; see the notes after them.", "structure": {"cell": {"a": 8.468, "c": 21.716}, "sites": [["Ge", "6a", 0, 0, -0.0006], ["Ta", "6a", 0, 0, 0.2163], ["P", "18b", 0.0222, 0.2925, 0.104], ["O", "18b", 0.0166, 0.2038, 0.7625], ["O", "18b", 0.0516, 0.2049, 0.0472], ["O", "18b", 0.1608, 0.4727, 0.8279], ["O", "18b", 0.1923, 0.4747, 0.1133]], "relaxed_in": "r²SCAN", "starting_structure": "a calculated one from the Materials Project"}, "values": {"bulk_modulus_GPa": null, "shear_modulus_GPa": null, "young_modulus_GPa": null, "poisson_ratio": null, "elastically_stable": null, "elastic_constants_GPa": null, "density_g_per_cm3": 3.98}, "ground_state": {"method": "r²SCAN", "program": "dft", "energy_above_hull_meV_per_atom": 0, "magnetic_order": "none"}, "notes_on_the_results": {"notes": ["A strain of about 1% moves atoms by up to 0.16 Å, too far for the stresses to be taken as linear in it, so there are no reliable elastic constants. The crystal is very soft along that motion, or unstable. Atoms of the site O3, counting that element's sites in the structure's order, move furthest, one of them roughly along [021], under the strain ε₃ = −1%, ε₄ = +1.5% (x along a and y in the plane of a and b).", "A linear fit to the stresses all the same gives, in GPa, C₁₁ = 232, C₁₂ = 79.2, C₁₃ = 82.1, C₃₃ = 86.8, C₄₄ = 61.0, C₁₄ = −18.4 (atoms relaxed under strains of about 1%, x along a and y in the plane of a and b). Hill's mean of those gives a bulk modulus of 101 GPa and a shear modulus of 51.9 GPa. These numbers may be far off, and don't count as results."]}, "run_times": {"this_property": ["r²SCAN relaxation in a fixed cell for the elastic constants, 4 runs (34 atoms, 50 k-points): from 48 s (8 steps) to 92 s (12 steps) on 16 vCPUs (AMD EPYC), summing to 4.2 min."]}}